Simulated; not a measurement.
{"formula": "Pt5Sb2", "space_group": "Cmcm", "property": "relaxed structure and formation energy", "method": {"name": "r²SCAN", "program": "our DFT code", "known_error": "On compounds other than oxides and halides in our tests, it missed measured formation enthalpies by 0.06 eV per atom and volumes by 1.6% on average. Its competing phases and elements may have used any of our builds. Put on one zero, their energies agreed within 0.13 meV per atom in nine of ten, but about one magnetic run in fifty ended in another state."}, "notes": ["A learned potential took the relaxation's first steps, and DFT finished it. No distortion of lower symmetry was looked for, except any that an order of spins or orbitals brings, so the crystal may be unstable against one.", "The values with spin–orbit coupling rest on a further run, with no atom moved. All the others leave it out. In our tests on six compounds, our DFT code and VASP differed by 0.01 eV per atom on average in the coupling's effect on the formation energy.", "The hull is built from a list of measured and predicted phases of these elements, in the same method. Most of those were relaxed by a learned potential and then loosely by DFT, which in a few left the potential's cell as it was.", "In our tests the cohesive energies of 22 transition metals missed by 0.4 eV per atom on average, and a compound carries its elements' errors in proportion.", "The states at the Fermi level are averaged over about 0.1 eV.", "A label such as Pt1 counts that element's sites, in the structure's order.", "The formation energy is relative to fcc Pt and rhombohedral Sb."], "structure": {"cell": {"a": 10.859, "b": 6.219, "c": 7.501}, "sites": [["Pt", "4c", 0, 0.1133, 0.25], ["Pt", "16h", 0.1274, 0.2097, 0.5657], ["Sb", "8g", 0.1663, 0.4205, 0.25]], "relaxed_in": "r²SCAN", "before_relaxation": {"source": "a guess, made by putting other elements into another crystal's structure, and relaxing or resizing it with learned potentials", "space_group": "Cmcm", "cell": {"a": 10.835, "b": 6.237, "c": 7.527}, "sites": [["Pt", "4c", 0, 0.1173, 0.25], ["Pt", "16h", 0.1274, 0.2107, 0.5657], ["Sb", "8g", 0.1682, 0.4225, 0.25]]}}, "values": {"formation_energy_eV_per_atom": -0.302, "energy_above_hull_meV_per_atom": 0, "cohesive_energy_eV_per_atom": 5.09, "band_gap_eV": 0.0, "states_at_fermi_level_per_eV_per_atom": 0.54, "unenhanced_sommerfeld_coefficient_mJ_per_K2_per_mol_of_atoms": 1.28, "density_g_per_cm3": 15.98, "volume_Å3_per_atom": 18.09, "magnetic_order": "none", "formation_energy_with_spin_orbit_eV_per_atom": -0.262, "band_gap_with_spin_orbit_eV": 0.0, "states_at_fermi_level_with_spin_orbit_per_eV_per_atom": 0.53, "dimensions_of_bonding": 3, "is_polar": false, "nearest_neighbours_Å": {"Pt–Sb": 2.63}, "neighbours": {"Pt1": "2 Sb at 2.63 Å and 8 Pt (4 at 2.80 and 4 at 2.81 Å)", "Pt2": "3 Sb (1 at 2.72, 1 at 2.74 and 1 at 2.75 Å) and 6 Pt at 2.76 to 2.88 Å", "Sb": "7 Pt at 2.63 to 2.75 Å"}, "shortest_distances_of_other_pairs_Å": {"Sb–Sb": 3.6}, "lowest_mixture_of_other_formulas": [{"formula": "Pt2Sb", "space_group": "Aea2", "share_of_atoms": 0.857, "formation_energy_eV_per_atom": -0.332, "structure_is_by_analogy": true}, {"formula": "Pt", "share_of_atoms": 0.143}], "energy_above_that_mixture_meV_per_atom": -17}, "notes_on_the_results": {"notes": ["Another structure of this formula, one built by analogy with a form of Pt₅P₂, in space group C2/c, lies 12 meV per atom above the crystal.", "The relaxed crystal is itself among the listed phases, one built by analogy with a form of Pt₅Ge₂.", "No lower state came from starting with parallel spins."]}, "run_times": {"relaxation_and_ground_state": ["The learned potential PET-MAD, first guess at the structure, which DFT may not use (14 atoms): 10 s on 4 vCPUs (AMD EPYC).", "Our DFT code, r²SCAN single point, 2 runs (14 atoms): 14 s (144 k-points, light settings) and 15 s (45 k-points, spin-polarised) on 4 vCPUs (AMD EPYC).", "Our DFT code, r²SCAN single point, 3 runs (14 atoms): from 9 s (144 k-points, spin-polarised, light settings) to 15 s (384 k-points) on 16 vCPUs (AMD EPYC), summing to 36 s.", "Our DFT code, r²SCAN relaxation, 2 runs (14 atoms, 5 steps): 14 s (144 k-points) and 25 s (384 k-points) on 16 vCPUs (AMD EPYC).", "Our DFT code, r²SCAN single point with band energies (14 atoms, 180 k-points, bands at 168 k-points): 21 s on 16 vCPUs (AMD EPYC).", "Our DFT code, r²SCAN single point with density of states (14 atoms, 90 k-points, 720-point k-mesh for the density of states): 15 s on 16 vCPUs (AMD EPYC).", "Our DFT code, r²SCAN+SOC single point with density of states (14 atoms, 90 k-points, 720-point k-mesh for the density of states): 51 s on 16 vCPUs (AMD EPYC).", "Together these used 46 vCPU-minutes."]}}